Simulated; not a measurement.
{"formula": "Na3In3IrO8", "space_group": "R-3m", "property": "electric field gradients and quadrupole couplings", "method": {"name": "r²SCAN", "program": "dft", "known_error": "These runs use the DFT code's usual PAW data, as the ground state did."}, "notes": ["The gradients are for atoms at rest. Vzz is the tensor's principal value of largest size. A coupling is the size of eQVzz/h, for the isotope's tabulated quadrupole moment Q (Stone, IAEA, INDC(NDS)-0833, 2021). A site's number counts its element's sites in the structure's order.", "Spin–orbit coupling is left out, which can move the gradients at and beside In and Ir. In our tests it moved some heavy elements' by next to nothing, and Bi's in Bi₂Se₃ by over half.", "The gradients are those of the magnetic state, whose order, uneven filling of the orbitals or slight distortion can give a site a gradient or an asymmetry that the structure's symmetry forbids. Where it makes a site's atoms differ, the largest is given. An NQR line leaves out the hyperfine field of that order, which would split it.", "The gradient at Ir depends on how its open d shell is filled, which spin–orbit coupling, left out here, can change. In our tests on four salts of Fe with nearly degenerate d orbitals, the splittings were mostly 1.6 to 3 times too large.", "The remaining notes are on the crystal's structure and ground state.", "The magnetic orders were compared without spin–orbit coupling, which is strong on Ir, and can change which is lowest.", "r²SCAN can choose the wrong magnetic order, or give one to a crystal that really has none."], "caution": "The crystal's structure or ground state is in some doubt; see the notes after the results.", "values": {"sites": {"Na": {"Vzz_1e21_V_per_m2": -0.58, "asymmetry": 0.31, "isotope": "23Na", "quadrupole_coupling_size_MHz": 1.46, "highest_NQR_line_MHz": 0.739}, "In": {"Vzz_1e21_V_per_m2": 9.03, "asymmetry": 0.18, "isotope": "115In", "quadrupole_coupling_size_MHz": 169, "highest_NQR_line_MHz": 28.0}, "Ir": {"Vzz_1e21_V_per_m2": 40.3, "asymmetry": 0.0, "Vzz_axis": "along c", "isotope": "191Ir", "quadrupole_coupling_size_MHz": 796, "highest_NQR_line_MHz": 398}, "O1": {"Vzz_1e21_V_per_m2": -1.3, "asymmetry": 0.0, "isotope": "17O", "quadrupole_coupling_size_MHz": 0.807, "highest_NQR_line_MHz": 0.242}, "O2": {"Vzz_1e21_V_per_m2": 6.15, "asymmetry": 0.18, "isotope": "17O", "quadrupole_coupling_size_MHz": 3.81, "highest_NQR_line_MHz": 1.13}}}, "structure": {"cell": {"a": 6.441, "c": 16.219}, "sites": [["Na", "9d", 0.5, 0, 0.5], ["In", "9e", 0.5, 0, 0], ["Ir", "3a", 0, 0, 0], ["O", "6c", 0, 0, 0.2622], ["O", "18h", 0.1548, 0.8452, 0.0661]], "relaxed_in": "r²SCAN", "starting_structure": "a calculated one from the Alexandria database"}, "ground_state": {"method": "r²SCAN", "program": "dft", "energy_above_hull_meV_per_atom": 36, "magnetic_order": "ferromagnetic", "kind_of_order_is_decided_in_this_method": false}, "notes_on_the_results": {"notes": ["By Löwdin's projections in the DFT code, Ir's d orbitals hold 7.03 electrons, and dxy + dx²−y² − (dxz + dyz)/2 − dz² is +0.35, with z along the axis of Vzz. These counts move charge from anions to cations, so they compare only between sites with like neighbours, and to about 0.03 electron. A positive imbalance makes Vzz more positive, but uneven p orbitals, which aren't counted, often outweigh it.", "The gradient at Ir is less sure than the known error says.", "The remaining notes are on the crystal's structure and ground state.", "The magnetic order is undecided, since the lowest states are too close to rank with confidence.", "Without a U, the gap in r²SCAN of a compound with moments on an open d shell can be several times too narrow.", "We don't give the band gap with spin–orbit coupling, which is in doubt."]}, "run_times": {"this_property": ["r²SCAN single point with electric field gradients (15 atoms, 6×6×6 k-mesh, spin-polarised): 2.0 min on 4 vCPUs (Intel Xeon).", "r²SCAN single point (15 atoms, 6×6×6 k-mesh, spin-polarised): 44 s on 4 vCPUs (Intel Xeon).", "Together these used 11 vCPU-minutes."]}}